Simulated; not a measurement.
{"formula": "Zr5Cu4Zn", "space_group": "P4/mmm", "property": "magnetic moments under pressure", "method": {"name": "r²SCAN, from cells of slightly less and more volume with the shape and atoms relaxed, at 0 K", "program": "dft", "known_error": "In our tests of r²SCAN on three strongly magnetic metals, the net moment's fall with pressure was within 12% of the measured one in two of them, but three times too small in YFe₂, and in 29 crystals whose d ln m/d ln V was 1 or more, another meta-GGA found no magnetic order in half, and typically differed by a factor of two in the rest."}, "notes": ["The remaining notes are on the crystal's structure and ground state.", "r²SCAN can give a metal moments that are too large, or that the real one lacks, and can choose the wrong order."], "caution": "The crystal's structure or ground state is in some doubt; see the notes after the results.", "structure": {"cell": {"a": 3.265, "c": 16.454}, "sites": [["Zr", "1a", 0, 0, 0], ["Zr", "2g", 0, 0, 0.1983], ["Zr", "2g", 0, 0, 0.3961], ["Cu", "2h", 0.5, 0.5, 0.0975], ["Cu", "2h", 0.5, 0.5, 0.2999], ["Zn", "1d", 0.5, 0.5, 0.5]], "relaxed_in": "r²SCAN", "starting_structure": "a calculated one from the Alexandria database"}, "values": {"log_moment_slope_with_log_volume": 1.41, "hydrostatic_bulk_modulus_GPa": 121}, "ground_state": {"method": "r²SCAN", "program": "dft", "energy_above_hull_meV_per_atom": 44, "magnetic_order": "ferromagnetic", "kind_of_order_is_decided_in_this_method": false}, "notes_on_the_results": {"notes": ["With 2% less and more volume (steps of 0.02 in ln V), and the shape and atoms relaxed, in the same magnetic order, the pressure changes by +2.51 and −2.31 GPa, which is a bulk modulus of 121 GPa. Each 1% of volume changes a by 0.32% and c by 0.35%.", "The integral of the spin density's size, which is 0.30 μB per atom, changes by −2.57% when squeezed and by +3.08% when stretched, so d ln m/d ln V is 1.41. The net moment changes by −0.073 and +0.087 μB per formula unit.", "The remaining notes are on the crystal's structure and ground state.", "The magnetic order is undecided, since the lowest states are too close to rank with confidence."]}, "run_times": {"this_property": ["r²SCAN relaxation in a fixed cell, 7 runs (10 atoms, 484 k-points, spin-polarised): from 19 s (1 step) to 43 s (3 steps) on 16 vCPUs (Intel Xeon), summing to 3.1 min."]}}